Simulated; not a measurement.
{"formula": "KLaGeSe4", "space_group": "P2_1", "property": "electronic permittivity and Born charges", "method": {"name": "HSE06 perturbation theory, with the ions held, on the structure from r²SCAN+rVV10", "program": "dft", "known_error": "In our tests of HSE06 on 19 crystals without moments, the electronic permittivity was typically 2% from the measured one, and at worst 35% too low."}, "notes": ["The indices and the reflectance, at normal incidence, hold well below the gap and above the vibrations, and the polarisability is by Clausius and Mossotti's relation. A single permittivity is a mean over directions, and the single index and the reflectance follow from the mean electronic permittivity. The principal indices are listed lowest first, and the birefringence is their spread.", "Tensors have x along a and y in the plane of a and b, and a Born tensor is that of the atom at its site's listed position, with a row for each direction of the field. An element's sites are numbered in the structure's order.", "The structure's stability wasn't tested in HSE06.", "The remaining notes are on the crystal's structure and ground state.", "The gap in r²SCAN+rVV10 is typically 20 to 30% too narrow, by our tests."], "caution": "Some of these results are doubtful; see the notes after them.", "structure": {"cell": {"a": 6.903, "b": 7.039, "c": 8.914, "beta": 107.88}, "sites": [["K", "2a", 0.2432, 0, 0.4375], ["La", "2a", 0.2673, 0.0075, 0.9447], ["Ge", "2a", 0.2837, 0.4773, 0.1867], ["Se", "2a", 0.0844, 0.4312, 0.9218], ["Se", "2a", 0.0863, 0.4733, 0.3558], ["Se", "2a", 0.4707, 0.7332, 0.7632], ["Se", "2a", 0.4889, 0.7506, 0.2236]], "relaxed_in": "r²SCAN+rVV10", "starting_structure": "a calculated one from the Materials Project"}, "values": {"electronic_permittivity": 5.14, "refractive_index": 2.27, "principal_refractive_indices": [2.073, 2.35, 2.368], "birefringence": 0.296, "reflectance_below_the_gap": 0.15, "electronic_polarisability_Å3_per_formula_unit": 28.5, "electronic_permittivity_tensor": [[5.61, 0, -0.07], [0, 5.52, 0], [-0.07, 0, 4.3]], "born_charges_e": [{"site": "K", "mean": 1.4, "tensor": [[1.2, 0.01, 0], [-0.01, 1.21, 0], [-0.1, -0.03, 1.8]]}, {"site": "La", "mean": 3.52, "tensor": [[4.59, 0.02, -0.17], [-0.02, 3.69, -0.06], [0.14, 0.19, 2.26]]}, {"site": "Ge", "mean": 2.15, "tensor": [[2.67, 0.02, -0.04], [-0.02, 2.28, 0.32], [-0.34, 0.02, 1.5]]}, {"site": "Se1", "mean": -1.85, "tensor": [[-2.27, 0.38, -0.15], [0.35, -1.83, -0.3], [-0.15, -0.15, -1.43]]}, {"site": "Se2", "mean": -1.76, "tensor": [[-2.4, 0.1, 0.12], [0.1, -1.09, 0.06], [0.3, 0.12, -1.78]]}, {"site": "Se3", "mean": -1.72, "tensor": [[-1.87, 0.14, 0.05], [-0.06, -2.12, 0.17], [0.06, 0.09, -1.18]]}, {"site": "Se4", "mean": -1.74, "tensor": [[-1.92, 0.09, 0.2], [-0.06, -2.14, 0.28], [0.09, 0.19, -1.17]]}]}, "ground_state": {"method": "r²SCAN+rVV10", "program": "dft", "energy_above_hull_meV_per_atom": 0, "magnetic_order": "none"}, "notes_on_the_results": {"notes": ["Those differ slightly, which adds to the error of any difference between the runs, and can by itself fail a check.", "The field's k-mesh was a little too coarse. So HSE06's response is corrected by two thirds of the change that r²SCAN shows from that mesh to a converged one, since HSE06's electronic permittivity changed by about that share in our tests. Uncorrected, the mean electronic permittivity is 5.02."]}, "run_times": {"this_property": ["HSE06 single point (14 atoms, 12 k-points): 19 s on 16 vCPUs (AMD EPYC).", "HSE06 DFPT permittivity and Born charges with their ground state (14 atoms, 12 k-points): 12 min on 32 vCPUs (AMD EPYC).", "r²SCAN DFPT permittivity and Born charges with their ground state (14 atoms, 12 k-points): 2.2 min on 16 vCPUs (Intel Xeon).", "r²SCAN DFPT permittivity and Born charges with their ground state (14 atoms, 36 k-points, 100-point k-mesh for the density and further k-points of its own for the field's response): 5.6 min on 16 vCPUs (Intel Xeon).", "Together these used 8.5 vCPU-hours."]}}